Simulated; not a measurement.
{"formula": "Hf2MoB2", "space_group": "P4/mbm", "property": "orbital make-up of the electronic states", "method": {"name": "r²SCAN, with Löwdin's projections of the states", "program": "our DFT code", "known_error": "In our tests on 61 crystals, our DFT code and VASP agreed within 0.05 eV on a centre and 1 point on a share nine times in ten, but another choice of orbitals often changes a share by 10 to 60% of itself, and typically moves a centre by 0.1 eV, or by 0.3 for an early metal's d and 0.7 for a metal's p."}, "notes": ["Our DFT code projects the states on free atoms' orbitals, made orthogonal by Löwdin's method, and our own script averages over energy, so counts and shares are approximate.", "A shell's centre is the mean energy of the middle 80% of its filled states, over all its element's atoms, and its marks are the means around their 10% and 90% points. Its count includes its share of the bonds, so a formally empty shell has one too.", "Energies are from the Fermi level, and states are counted down to −17 eV. A shell may have gaps between its marks, so its centre is a mean and needn't be a level. Weight in a distant band can pull a mark far out, and the centre too.", "Densities of states are of both spins, and are converged to about 5%, except beside narrow peaks and in dips. Those at the Fermi level are averaged over about 0.1 eV, so beside a steep edge they take in its tail.", "The rest of the states lies in shells that aren't named, such as most elements' outer s, or in no orbital, as between the atoms. Most metals' empty p shells aren't projected on, so their neighbours' counts and shares take in part of that weight.", "These states are calculated without spin–orbit coupling, which would split Hf 5d."], "structure": {"cell": {"a": 6.289, "c": 3.366}, "sites": [["Hf", "4g", 0.1846, 0.6846, 0], ["Mo", "2b", 0, 0, 0.5], ["B", "4h", 0.3967, 0.8967, 0.5]], "relaxed_in": "r²SCAN", "starting_structure": "a calculated one from the Alexandria database"}, "values": {"filled_shells": {"Hf 5d": {"electrons_per_atom": 2.9, "centre_eV": -2.27, "lower_mark_eV": -6.3, "upper_mark_eV": -0.5}, "Mo 4d": {"electrons_per_atom": 5.2, "centre_eV": -1.65, "lower_mark_eV": -4.1, "upper_mark_eV": -0.4}, "B 2p": {"electrons_per_atom": 2.6, "centre_eV": -2.72, "lower_mark_eV": -6.1, "upper_mark_eV": -0.8}}, "states_at_the_fermi_level_per_eV_per_atom": 0.45, "mean_states_per_eV_per_atom_in_ranges_from_the_fermi_level": {"−1.5 to 0 eV": 0.83, "−0.3 to 0 eV": 0.53, "0 to 0.3 eV": 0.41, "0 to 1.5 eV": 0.28}, "shares_at_the_fermi_level_percent": {"Mo 4d": 44, "Hf 5d": 33, "B 2p": 16, "the rest": 7}, "states_at_the_fermi_level_per_eV_per_atom_of_its_element": {"Hf 5d": 0.37, "Mo 4d": 1.0, "B 2p": 0.18}}, "ground_state": {"method": "r²SCAN", "program": "our DFT code", "energy_above_hull_meV_per_atom": 28, "magnetic_order": "none"}, "notes_on_the_results": {"notes": ["Within 1.5 eV of the Fermi level the density of states, per eV and atom and averaged over about 0.1 eV, is highest (1.23) at the lower end of that range. Within 1.5 eV of the Fermi level it is lowest (0.11) at the upper end of that range."]}, "run_times": {"this_property": ["Our DFT code, r²SCAN single point with density of states (10 atoms, 396 k-points, 2,420-point k-mesh for the density of states): 19 s on 16 vCPUs (AMD EPYC)."]}}